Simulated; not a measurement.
{"step": "Ru(tmm)(CO)3* → Ru(CH2C(CH)CH2)(CO)3* + H*", "covered_by": "CH3CH(CH2)CH3*, 5 in the cell, or 3.1 a nm²", "abbreviations": {"CH3CH(CH2)CH3": "isobutyl, C4H9", "tmm": "trimethylenemethane, C4H6"}, "face": "RuAl(100)", "about": "Part of a network of reactions for the thermal atomic layer deposition of RuAl on itself. The slab was cut from the crystal at rev-vdW-DF2's lattice (a = 2.993 Å), and is 8.8 Å thick, with its lowest 57% of atoms held and Al outermost. In rev-vdW-DF2 it had the lowest surface energy of 8 endings of 5 low-index faces that aren't polar, each in its smallest cell, at chemical potentials midway between those of the film's equilibria with its two neighbouring solids. In rev-vdW-DF2's tests of this slab with Cl, CO and an adatom, a finer k-mesh than the energies' moved an energy of adsorption by up to 0.02 eV (0.9%), a wider cell (where the site was the same) by 0.02 eV (0.9%), and more held layers by 0.02 eV (1.2%), where the percentages are of those energies' mean size.", "method": "Plane-wave PAW DFT in our DFT code. rev-vdW-DF2 made the structures and vibrations, from starts that learned potentials proposed, and r²SCAN+rVV10, optB88-vdW and RPBE are single points on those structures. optB88-vdW is close kin to rev-vdW-DF2, so their agreement shows little. RPBE has no dispersion, so it binds large fragments too weakly, to the slab and to each other. A star marks what is adsorbed. Energies are electronic, with no zero-point energy unless they say so. PET-MAD ran with D3 dispersion. The slab is Al72Ru54, with its lowest 72 atoms held, in a cell of 1.61 nm² by 27.5 Å, with a dipole correction. Its k-mesh is 2×2 shifted for structures and 3×3 for energies, which are extrapolated from a Gaussian smearing of 0.2 eV. Each energy had a search for lower electronic states. rev-vdW-DF2's also tested for a magnet, and the other methods have spin only where it found one. In a bond or a structure the slab's atoms are marked (s) and the layer's (l), and z is from the slab's highest atom under the layer alone. Atoms count as bonded within 1.22 times the sum of their covalent radii plus 0.1 Å, and hollows of different stacking aren't told apart. Wavenumbers are with the slab held still, so by the reduced mass the stretch of a bond to one of its atoms is too low, by up to about half where that atom is much the lighter. The layer is held still too, so the stretch of a heavy atom's bond to one of its light atoms can be several times too low. The layer's copies are spectators, and whatever the equation names is added to them. Every structure has that same count, which stay whole on the slab but are arranged anew, and its energy is taken against the layer alone, as its own search arranged it, which needn't be the lowest way. What is added can squeeze the spectators into the rest of a small cell, which can cost more than on a wide face at this coverage. Only a metal atom that is added, bare or in a complex, may bond to spectators, and not if one of its ligands is their like. Any other bond to one counts as another species, and so as another step. Whether such a layer would form, or last at a process's temperature, isn't tested here. Each reactant and product is at its lowest found, in a cell of its own with the whole layer. But Ru(tmm)(CO)3* was sought by landing the free molecule, so a lower form may lie behind a barrier. A path may pass through such a form, and the values still count from the given one.", "the_layer_alone_in_rev-vdW-DF2": {"copies_by_their_bonds": {"C to 1 Al": 5}}, "search": "The learned potential PET-MAD began 18 scans and 40 guesses with the bonds half made, tried tops in 64 further arrangements of the spectators, and refined the lowest. DFT tried 2 of its lowest paths, and a lower one may exist. Moves between sites, of the spectators too, are taken to be faster than the step.", "known_errors": ["Against 15 barriers of small molecules on Ru, Rh, Ir and NiAl, derived from measurements (three are those of functionals that match molecular beams, one of them RPBE), the mean absolute error was 0.41 eV (46% of the mean size) in rev-vdW-DF2, 0.50 (55%) in r²SCAN+rVV10, 0.35 (39%) in optB88-vdW and 0.16 (18%) in RPBE. On average rev-vdW-DF2 put the 7 from the gas 0.56 eV (77%) too low, the 5 splittings on the surface 0.29 eV (31%) too low and the 3 recombinations 0.28 eV (22%) too high. In rev-vdW-DF2, 29 differences between them of over 0.2 eV (0.87 on average) were 58% off, and 86% had the right sign. So rev-vdW-DF2 missed our pass mark (0.2 eV and 25%, with differences under 50% off and 85% right in sign). RPBE met it. Trends between faces are barely tested. No measured case had a halogen, a precursor or a large ligand, or was on Mo or a silicide.", "In all 26 whole reactions that were checked against tabulated enthalpies (of metal halides, carbonyls and RuO₄), all four methods put the way from the gaseous precursor to the film too far uphill, by a mean 1.6 to 1.9 eV a molecule (47% to 57% of the mean size). Their spread doesn't show this error, and how it's shared among the steps is unknown.", "That check is of clean faces. Among spectators only two values were checked, water's binding among O on Ru and CO's barrier to burning among O on Rh (with 0.44 of a layer, against the measured 0.5), and the mean absolute error was 0.18 eV (20% of the mean size) in rev-vdW-DF2, 0.33 (37%) in r²SCAN+rVV10, 0.18 (21%) in optB88-vdW and 0.27 (30%) in RPBE. These are too few for a pass.", "A lower arrangement may exist. A fragment that is no step's reactant has seldom had such a start.", "Of 161 random states and tops on covered faces, a search twice as long from another seed found one lower by over 0.1 eV for 29 (18%), by 1.12 eV at most, and only a higher one for 25. It found one for 1 of the 2 that had none.", "In 14 random cases with no spin in the narrower cells, VASP's r²SCAN+rVV10 gave the saddles' heights over their two ends within 0.008 eV of this program's on average (1.0% of their mean size), and 0.04 eV at worst."], "outcome": "The top is a saddle that was converged on DFT's forces, with a negative curvature along its mode. DFT relaxations from its two sides gave the structures before and after it. Those could stop at 0.05 eV/Å, so either may be a shelf and no true minimum.", "top_above_the_reactants_eV": {"covered": {"rev-vdW-DF2": 1.34, "r²SCAN+rVV10": 1.56, "optB88-vdW": 1.37, "RPBE": 1.59, "range": "0.25 eV, 17% of their mean size (0.22 eV without RPBE)"}, "clean": {"r²SCAN+rVV10": 1.33, "optB88-vdW": 1.34, "RPBE": 1.46}}, "top_above_the_free_molecule_eV": {"covered": {"rev-vdW-DF2": 0.35, "r²SCAN+rVV10": 0.48, "optB88-vdW": 0.0, "RPBE": 3.14, "range": "3.14 eV, 316% of their mean size (0.48 eV without RPBE)", "signs": "too near zero to tell"}, "clean": {"r²SCAN+rVV10": -0.2, "optB88-vdW": -0.37, "RPBE": 1.2}}, "rise_of_the_top_from_the_clean_face_eV": {"r²SCAN+rVV10": 0.68, "optB88-vdW": 0.37, "RPBE": 1.94, "signs": "agree"}, "rates": {"about": "By transition-state theory, at kT/h over the highest in free energy of the top and the two sides, with no tunnelling, diffusion or count of equivalent paths. Where two fragments meet, a constant is per site, and is to be multiplied by both coverages. The adsorbate's atoms vibrate harmonically on a rigid slab, with imaginary modes and those under 50 cm⁻¹ raised to that, which understates the entropy of what is loosely bound. They leave out the layer's own vibrations and the entropy of its arrangements. The products apart have no energy here, so no rise to them is counted.", "°C": [200, 300, 400], "forward": {"rev-vdW-DF2_zero_point_change_to_the_top_eV": -0.16, "rev-vdW-DF2_prefactor_over_the_top_at_300_°C_per_s": "1.5e+12", "log10_rate_constant_per_s": {"rev-vdW-DF2": [-0.4, 1.8, 3.4], "r²SCAN+rVV10": [-2.7, -0.1, 1.8], "optB88-vdW": [-0.7, 1.6, 3.2], "RPBE": [-3.1, -0.4, 1.5], "range": [2.7, 2.2, 1.9], "range_without_RPBE": [2.3, 1.9, 1.6]}}, "from_the_gas": {"about": "Of an ideal gas that is trapped at every collision, and then either leaves or takes this step, on 15 sites a nm². It assumes a free way to where the path begins, which may be a ready hole in the layer, so the real chance may be orders of magnitude lower.", "collisions_per_site_and_s_at_10_Pa": [5200.0, 4700.0, 4400.0], "log10_chance_per_collision_if_the_way_in_is_free": {"rev-vdW-DF2": [-8.4, -7.9, -7.6], "r²SCAN+rVV10": [-9.7, -9.1, -8.5], "optB88-vdW": [-4.6, -4.8, -4.9], "RPBE": [-38.1, -32.4, -28.4], "range": [33.5, 27.6, 23.5], "range_without_RPBE": [5.1, 4.3, 3.6]}}}, "in_rev-vdW-DF2": {"apart": {"Ru(tmm)(CO)3*": "C to 1 Al (×2); O to 1 Al"}, "along_the_path": {"before": {"eV_against_the_top_on_the_structures_mesh": -1.25, "parting_C6–H7_Å": 1.11, "bonded": "C to 1 Al; O to 1 Al (×2)"}, "top": {"eV_against_the_top_on_the_structures_mesh": 0.0, "parting_C6–H7_Å": 1.72, "bonded": "C to 1 Al (×2); H to 1 Al; O to 1 Al (×2)"}, "after": {"eV_against_the_top_on_the_structures_mesh": -0.47, "parting_C6–H7_Å": 2.96, "bonded": "C to 1 Al; H to 1 Al; C to 2 Al; O to 1 Al (×2)"}}, "at_the_top": {"bonds_to_the_slab_Å": {"C6–Al(s)": [2.01], "H7–Al(s)": [1.74], "C12–Al(s)": [2.14], "O13–Al(s)": [1.94], "O15–Al(s)": [2.04]}, "own_bonds_Å": {"Ru1–C2": 2.24, "Ru1–C5": 2.13, "C2–C5": 1.43, "C5–C6": 1.44, "Ru1–C9": 2.3, "C5–C9": 1.43, "Ru1–C12": 1.99, "C12–O13": 1.26, "Ru1–C14": 1.87, "C14–O15": 1.21, "Ru1–C16": 1.91, "C16–O17": 1.16}, "bader_charge_e": -2.55, "bader_charges_e": {"Ru1": 0.79, "C2": -0.15, "C5": -0.07, "C6": -0.63, "C9": -0.14, "C12": 0.18, "O13": -1.3, "C14": 0.64, "O15": -1.31, "C16": 0.93, "O17": -1.12}, "work_function_eV": {"the_layer_alone": 3.88, "with_it": 4.32}, "wavenumbers_cm-1": "829i 48 65 74 82 88 123 157 176 184 213 242 260 306 344 365 377 404 416 438 443 464 475 496 529 558 568 681 717 737 778 862 895 943 953 966 1019 1157 1230 1331 1348 1364 1441 1453 1629 1977 2959 3015 3048 3108 3140", "to_the_nearest_spectators_Å": ["H7–H(l) 2.10", "H3–H(l) 2.32", "C12–H(l) 2.51"], "structure_Å": "Ru1 0.00 0.00 2.89; C2 2.21 -0.11 3.22; H3 2.76 -0.55 2.38; H4 2.49 -0.49 4.20; C5 1.73 1.24 3.10; C6 1.49 1.82 1.80; H7 2.87 2.78 1.41; H8 0.89 2.74 1.91; C9 0.91 1.66 4.20; H10 1.12 1.28 5.20; H11 0.39 2.61 4.13; C12 0.32 -1.49 1.61; O13 1.07 -2.50 1.65; C14 -1.63 0.69 2.30; O15 -2.66 1.11 1.83; C16 -0.40 -1.14 4.37; O17 -0.63 -1.81 5.28; Al(s) 1.41 1.28 -0.14; Al(s) 3.44 3.33 -0.14; Al(s) -0.68 -0.86 -0.17; Al(s) 1.36 -2.96 -0.21; Al(s) -2.86 1.26 -0.19; H(l) 2.04 4.55 2.20; H(l) 4.60 -1.91 2.05; H(l) -1.88 -2.46 2.34"}}, "notes": ["In RPBE the reactant lies above the free molecule at this structure, so barriers and rates from that state mean little there."], "run_times": ["a search for a fragment's layers with the learned potential PET-MAD (269 atoms): 10,760 s on 16 vCPUs (AMD EPYC).", "anneals by molecular dynamics, and relaxations with a learned potential, and not DFT (191 atoms): 39 s on one shared H100.", "relaxations with a learned potential, and not DFT (191 atoms): 1 s on one shared H100.", "rev-vdW-DF2 relaxation of a slab in our DFT code, 4 runs (191 atoms): 204 to 556 s each on 16 vCPUs (AMD EPYC, Intel Xeon).", "rev-vdW-DF2 single point on a slab in our DFT code, with a search for lower electronic states, 2 runs (191 atoms): 74 to 336 s each on 16 vCPUs (AMD EPYC, Intel Xeon).", "a search for a fragment's poses with the learned potential PET-MAD (143 atoms): 1,227 s on 16 vCPUs (AMD EPYC).", "a search for a step's saddles with the learned potential PET-MAD, 2 runs (143 to 208 atoms): 2,115 to 3,079 s each on 16 vCPUs (AMD EPYC, Intel Xeon).", "a search for a fragment's poses among spectators with the learned potential PET-MAD (208 atoms): 6,005 s on 16 vCPUs (Intel Xeon).", "rev-vdW-DF2 search for a saddle and its ends in our DFT code, with the learned potential PET-MAD choosing the steps (208 atoms): 2,042 s on 16 vCPUs (Intel Xeon).", "r²SCAN+rVV10 single point on a slab in our DFT code, with a search for lower electronic states (191 atoms): 309 s on 16 vCPUs (AMD EPYC).", "optB88-vdW single point on a slab in our DFT code, with a search for lower electronic states (191 atoms): 104 s on 16 vCPUs (AMD EPYC).", "RPBE single point on a slab in our DFT code, with a search for lower electronic states (191 atoms): 139 s on 16 vCPUs (Intel Xeon).", "rev-vdW-DF2 single point on a slab in our DFT code, with a search for lower electronic states (208 atoms): 277 s on 32 vCPUs (AMD EPYC).", "r²SCAN+rVV10 single point on a slab in our DFT code, with a search for lower electronic states (208 atoms): 312 s on 32 vCPUs (Intel Xeon).", "optB88-vdW single point on a slab in our DFT code, with a search for lower electronic states (208 atoms): 77 s on 32 vCPUs (Intel Xeon).", "RPBE single point on a slab in our DFT code, with a search for lower electronic states (208 atoms): 60 s on 32 vCPUs (AMD EPYC).", "rev-vdW-DF2 force constants of an adsorbate by finite differences in our DFT code, 3 runs (208 atoms): 1,267 to 2,229 s each on 16 vCPUs (AMD EPYC, Intel Xeon)."]}